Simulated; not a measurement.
{"formula": "AgGaSe2", "space_group": "I-42d", "property": "second-order optical susceptibility", "method": {"name": "r²SCAN perturbation theory to third order, for the electrons at low frequency with the ions held", "program": "The DFT code, with our own scripts for the figures over directions", "known_error": "The error of these figures isn't known, since our tests against measurement counted no such run."}, "notes": ["The response has local fields but no excitons, and keeps r²SCAN's own gap, which is about 0.8 eV on its k-mesh, though a mesh can miss the band edges.", "The remaining notes are on the crystal's structure and ground state.", "r²SCAN puts Cu's and Ag's filled d levels too high, so such a compound's gap is typically 0.6 to 1.1 eV too narrow, and can close."], "caution": "Some of these results are doubtful; see the notes after them.", "structure": {"cell": {"a": 6.016, "c": 10.995}, "sites": [["Ag", "4a", 0, 0, 0], ["Ga", "4b", 0, 0, 0.5], ["Se", "8d", 0.2823, 0.25, 0.125]], "relaxed_in": "r²SCAN", "starting_structure": "a measured one from the Crystallography Open Database"}, "values": {"powder_d_pm_per_V": null, "largest_d_with_pump_and_harmonic_polarised_alike_pm_per_V": null}, "ground_state": {"method": "r²SCAN", "program": "dft", "energy_above_hull_meV_per_atom": 0, "magnetic_order": "none"}, "notes_on_the_results": {"notes": ["This run failed a check, so its figures are only in these notes, as calculated, and aren't given as values. The program's own bound on the numerical error of its third-order response, in r²SCAN, stayed over a quarter of the largest entry on the meshes that were tried.", "d = χ⁽²⁾/2 in pm/V, with x, y and z along a, b and c: d₁₄ = +49.2, and symmetry gives the rest.", "Kurtz and Perry's root mean square over orientations, as for a powder, is 41.6 pm/V. With the pump and its harmonic polarised alike, d reaches 56.8 pm/V, at θ = 55° from z and φ = 45° from x.", "The electrons' refractive index at low frequency is 2.791 for light polarised across c and 2.726 along it. Miller's ratio, the powder's d over the cube of the mean susceptibility of 6.67, is 0.140 pm/V.", "The k-points, the basis and the real-space grids leave an error of up to about 100% of the largest entry of χ⁽²⁾. That is the program's own bound, whose part from the k-points was 2 to 25 times the true error in our tests."]}, "run_times": {"this_property": ["r²SCAN DFPT Raman tensors and χ⁽²⁾ with their ground state, 2 runs (8 atoms): 8.5 min (4×4×4 k-mesh, 6×6×6 k-mesh for the field's response in a reduced basis) and 83 min (5×5×5 k-mesh, 640-point k-mesh for the field's response in a reduced basis) on 16 vCPUs."]}}